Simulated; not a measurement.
{"formula": "HfZrCu2Ge4", "space_group": "P4mm", "property": "electric field gradients and quadrupole couplings", "method": {"name": "r²SCAN", "program": "dft", "known_error": "In our tests on 74 crystals, 83 quadrupole couplings of various elements lay typically 10% from the measured ones, and within 25% four times in five, though small ones can be far off."}, "notes": ["The gradients are for atoms at rest. Vzz is the tensor's principal value of largest size. A coupling is the size of eQVzz/h, for the isotope's tabulated quadrupole moment Q (Stone, IAEA, INDC(NDS)-0833, 2021). A site's number counts its element's sites in the structure's order.", "Spin–orbit coupling is left out, which can move the gradients at and beside Hf. In our tests it moved some heavy elements' by next to nothing, and Bi's in Bi₂Se₃ by over half."], "caution": "Some of these results are doubtful; see the notes after them.", "structure": {"cell": {"a": 3.777, "c": 9.149}, "sites": [["Hf", "1a", 0, 0, 0], ["Zr", "1b", 0.5, 0.5, 0.4749], ["Cu", "2c", 0.5, 0, 0.7405], ["Ge", "1a", 0, 0, 0.5678], ["Ge", "1b", 0.5, 0.5, 0.9128], ["Ge", "2c", 0.5, 0, 0.2361]], "relaxed_in": "r²SCAN", "starting_structure": "a calculated one from the Open Quantum Materials Database"}, "values": {"sites": {"Hf": {"Vzz_1e21_V_per_m2": -1.97, "asymmetry": 0.0, "isotope": "177Hf", "quadrupole_coupling_size_MHz": 160, "highest_NQR_line_MHz": 34.3}, "Zr": {"Vzz_1e21_V_per_m2": 0.19, "asymmetry": 0.0, "isotope": "91Zr", "quadrupole_coupling_size_MHz": 0.793, "highest_NQR_line_MHz": 0.238}, "Cu": {"Vzz_1e21_V_per_m2": 1.08, "asymmetry": 0.06, "Vzz_axis": "along c", "isotope": "63Cu", "quadrupole_coupling_size_MHz": 5.72, "highest_NQR_line_MHz": 2.86}, "Ge1": {"Vzz_1e21_V_per_m2": 9.48, "asymmetry": 0.0, "isotope": "73Ge", "quadrupole_coupling_size_MHz": 44.9, "highest_NQR_line_MHz": 7.48}, "Ge2": {"Vzz_1e21_V_per_m2": 9.98, "asymmetry": 0.0, "isotope": "73Ge", "quadrupole_coupling_size_MHz": 47.3, "highest_NQR_line_MHz": 7.88}, "Ge3": {"Vzz_1e21_V_per_m2": -13.6, "asymmetry": 0.03, "isotope": "73Ge", "quadrupole_coupling_size_MHz": 64.3, "highest_NQR_line_MHz": 10.7}}}, "ground_state": {"method": "r²SCAN", "program": "dft", "energy_above_hull_meV_per_atom": 0, "magnetic_order": "none"}, "notes_on_the_results": {"notes": ["By Löwdin's projections, Cu's d orbitals hold 9.70 electrons, and dxy + dx²−y² − (dxz + dyz)/2 − dz² is +0.03, with z along the axis of Vzz. These counts move charge from anions to cations, so they compare only between sites with like neighbours, and to about 0.03 electron. A positive imbalance makes Vzz more positive, but uneven p orbitals, which aren't counted, often outweigh it.", "At Hf, Zr, Ge1, Ge2 and Ge3, a coarser mesh of k-points may change the gradient by up to a quarter, or by 0.04 × 10²¹ V/m² where it is small."]}, "run_times": {"this_property": ["r²SCAN single point with electric field gradients (8 atoms, 2,904 k-points): 26 s on 16 vCPUs (AMD EPYC).", "r²SCAN single point with electric field gradients (8 atoms, 1,440 k-points): 51 s on 4 vCPUs (AMD EPYC).", "r²SCAN single point (8 atoms, 648 k-points): 38 s on 4 vCPUs (AMD EPYC).", "Together these used 13 vCPU-minutes."]}}